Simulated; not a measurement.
{"material": "amorphous Nb₀.₉Nd₀.₁O₂.₄ on 4H-SiC", "family": "amorphous insulators on GaN and silicon carbide", "design": {"channel": "4H-SiC", "host": "Nb", "guest": "Nd", "share": 0.1, "nitrogen": 0}, "what": "one periodic stack of amorphous Nb₀.₉Nd₀.₁O₂.₄ and 4H-SiC(0001), with two interfaces", "formula": "Nb25Nd3C120H24O79Si120", "method": "Quenched from the melt with the learned potential PET-MAD, and partly relaxed in r²SCAN (our DFT code) with the channel's inner planes held. The barriers use this stack's line-up, HSE06 edges for the channel, and dielectric-dependent PBE0 edges for the vibrating glass. The channel is two mirrored halves, whose backs are capped with hydrogen and face each other across a gap.", "check_against_measurements": {"summary": "Barriers for holes were compared with 18 photoemission values from three groups, mostly of simple oxides on GaN. A change of insulator within one group's values was 0.63 eV off, against 1.03 eV for predicting no change, but among the metal oxides alone it was hardly better than predicting no change. Barriers for electrons failed the same check (1.6 eV off, no better than no change), and oxynitrides, the interface's own dipole and the other properties are unchecked.", "properties": {"barrier for holes": {"bar": "missed, with an error in a change of 0.63 eV, where 0.5 was allowed and predicting no change gives 1.03", "least_change_taken_as_resolved": "0.65 eV"}}, "failed": {"barrier for electrons": "an error in a change of 1.63 eV, against a bar of 0.50 and 1.60 for predicting no change"}}, "known_limit": "Against 12 measured cases on GaN and SiC, ten of this method's conduction edges were within about 0.8 eV, as often high as low. MgO's was about 3 eV too low, and that of an oxide of Al and Ti 1.5 eV too high. So a change in the barrier for electrons between insulators was no better than predicting none. Where our DFT code holds a lanthanide's 4f shell in the core, it uses pslibrary's PAW files with an added f projector. That projector was set by agreement with VASP, so a repeat in VASP isn't wholly independent.", "caveats": ["The learned potential treated Nd as La. DFT has Nd with its 4f shell in the core, so the edges leave out any 4f levels.", "By our own rule, a cell is partly crystallised if its cations' strongest Bragg peak is over half a perfect crystal's. Glassy ones have 0.15 to 0.4 of it, and some lie between.", "The hybrid's gaps of these glasses can miss those of real films by about 2 eV either way. Silica's is 9.9 eV against a measured 8.9 (Afanas'ev and Stesmans, 2000), and MgO's barriers on GaN are 2.3 eV for holes and 0.1 for electrons, against a measured 1.2 and 2.8 (Supardan and colleagues, 2019)."], "quench_ps": 13.8, "partly_crystallised": false, "strongest_bragg_peak_of_the_cations": 0.315, "barriers_ev": {"electrons": 0.005, "holes": 2.243}, "r2scan_gap_at_one_k_point_ev": 2.076, "largest_force_left_ev_angstrom": 0.101, "structure_from_learned_potential": {"lattice_angstrom": [[9.228, 5.328, 0.0], [-9.228, 5.328, 0.0], [0.0, 0.0, 49.677]], "sites_fractional": [["Si", 0.0014, 0.5021, 0.5509], ["Si", 0.1679, 0.8348, 0.5505], ["Si", 0.9951, 0.995, 0.5526], ["Si", 0.1641, 0.3365, 0.5529], ["Si", 0.3342, 0.6675, 0.5513], ["Si", 0.3333, 0.1699, 0.5532], ["Si", 0.5012, 0.505, 0.5521], ["Si", 0.6651, 0.8373, 0.5512], ["Si", 0.4955, 1.0, 0.5509], ["Si", 0.6686, 0.3383, 0.5524], ["Si", 0.8331, 0.6661, 0.5512], ["Si", 0.829, 0.1662, 0.5513], ["C", 0.1682, 0.6675, 0.5386], ["C", 0.3321, 0.0033, 0.5386], ["C", 0.1632, 0.167, 0.541], ["C", 0.3324, 0.4999, 0.5393], ["C", 0.4983, 0.8344, 0.5384], ["C", 0.501, 0.3374, 0.5399], ["C", 0.6674, 0.6702, 0.5392], ["C", 0.8327, 0.0013, 0.539], ["C", 0.6633, 0.1683, 0.5393], ["C", 0.8345, 0.5011, 0.5386], ["C", 0.9997, 0.8327, 0.5389], ["C", 0.9977, 0.3331, 0.5392], ["Si", 0.167, 0.6668, 0.5008], ["Si", 0.3332, 0.0009, 0.5009], ["Si", 0.1659, 0.1667, 0.5019], ["Si", 0.3331, 0.4996, 0.5012], ["Si", 0.4996, 0.8334, 0.5007], ["Si", 0.5002, 0.3341, 0.5015], ["Si", 0.6667, 0.6672, 0.5011], ["Si", 0.8334, 0.0002, 0.5011], ["Si", 0.6658, 0.1671, 0.5011], ["Si", 0.8334, 0.5, 0.5009], ["Si", 0.9999, 0.8333, 0.501], ["Si", 0.9996, 0.333, 0.5011], ["C", 0.1667, 0.5, 0.4884], ["C", 0.3333, 0.8333, 0.4884], ["C", 0.1667, 1.0, 0.4884], ["C", 0.3333, 0.3333, 0.4884], ["C", 0.5, 0.6667, 0.4884], ["C", 0.5, 0.1667, 0.4884], ["C", 0.6667, 0.5, 0.4884], ["C", 0.8333, 0.8333, 0.4884], ["C", 0.6667, 1.0, 0.4884], ["C", 0.8333, 0.3333, 0.4884], ["C", 0.0, 0.6667, 0.4884], ["C", 0.0, 0.1667, 0.4884], ["Si", 0.1667, 0.5, 0.4503], ["Si", 0.3333, 0.8333, 0.4503], ["Si", 0.1667, 1.0, 0.4503], ["Si", 0.3333, 0.3333, 0.4503], ["Si", 0.5, 0.6667, 0.4503], ["Si", 0.5, 0.1667, 0.4503], ["Si", 0.6667, 0.5, 0.4503], ["Si", 0.8333, 0.8333, 0.4503], ["Si", 0.6667, 1.0, 0.4503], ["Si", 0.8333, 0.3333, 0.4503], ["Si", 0.0, 0.6667, 0.4503], ["Si", 0.0, 0.1667, 0.4503], ["C", 0.1667, 0.6667, 0.4376], ["C", 0.3333, 0.0, 0.4376], ["C", 0.1667, 0.1667, 0.4376], ["C", 0.3333, 0.5, 0.4376], ["C", 0.5, 0.8333, 0.4376], ["C", 0.5, 0.3333, 0.4376], ["C", 0.6667, 0.6667, 0.4376], ["C", 0.8333, 0.0, 0.4376], ["C", 0.6667, 0.1667, 0.4376], ["C", 0.8333, 0.5, 0.4376], ["C", 0.0, 0.8333, 0.4376], ["C", 0.0, 0.3333, 0.4376], ["Si", 0.1667, 0.6667, 0.3996], ["Si", 0.3333, 0.0, 0.3996], ["Si", 0.1667, 0.1667, 0.3996], ["Si", 0.3333, 0.5, 0.3996], ["Si", 0.5, 0.8333, 0.3996], ["Si", 0.5, 0.3333, 0.3996], ["Si", 0.6667, 0.6667, 0.3996], ["Si", 0.8333, 0.0, 0.3996], ["Si", 0.6667, 0.1667, 0.3996], ["Si", 0.8333, 0.5, 0.3996], ["Si", 0.0, 0.8333, 0.3996], ["Si", 0.0, 0.3333, 0.3996], ["C", 1.0, 0.5, 0.387], ["C", 0.1667, 0.8333, 0.387], ["C", 0.0, 0.0, 0.387], ["C", 0.1667, 0.3333, 0.387], ["C", 0.3333, 0.6667, 0.387], ["C", 0.3333, 0.1667, 0.387], ["C", 0.5, 0.5, 0.387], ["C", 0.6667, 0.8333, 0.387], ["C", 0.5, 1.0, 0.387], ["C", 0.6667, 0.3333, 0.387], ["C", 0.8333, 0.6667, 0.387], ["C", 0.8333, 0.1667, 0.387], ["Si", 1.0, 0.5, 0.3489], ["Si", 0.1667, 0.8333, 0.3489], ["Si", 0.0, 0.0, 0.3489], ["Si", 0.1667, 0.3333, 0.3489], ["Si", 0.3333, 0.6667, 0.3489], ["Si", 0.3333, 0.1667, 0.3489], ["Si", 0.5, 0.5, 0.3489], ["Si", 0.6667, 0.8333, 0.3489], ["Si", 0.5, 1.0, 0.3489], ["Si", 0.6667, 0.3333, 0.3489], ["Si", 0.8333, 0.6667, 0.3489], ["Si", 0.8333, 0.1667, 0.3489], ["C", 0.1667, 0.6667, 0.3362], ["C", 0.3333, 0.0, 0.3362], ["C", 0.1667, 0.1667, 0.3362], ["C", 0.3333, 0.5, 0.3362], ["C", 0.5, 0.8333, 0.3362], ["C", 0.5, 0.3333, 0.3362], ["C", 0.6667, 0.6667, 0.3362], ["C", 0.8333, 0.0, 0.3362], ["C", 0.6667, 0.1667, 0.3362], ["C", 0.8333, 0.5, 0.3362], ["C", 0.0, 0.8333, 0.3362], ["C", 0.0, 0.3333, 0.3362], ["H", 0.1667, 0.6667, 0.3147], ["H", 0.3333, 0.0, 0.3147], ["H", 0.1667, 0.1667, 0.3147], ["H", 0.3333, 0.5, 0.3147], ["H", 0.5, 0.8333, 0.3147], ["H", 0.5, 0.3333, 0.3147], ["H", 0.6667, 0.6667, 0.3147], ["H", 0.8333, 0.0, 0.3147], ["H", 0.6667, 0.1667, 0.3147], ["H", 0.8333, 0.5, 0.3147], ["H", 0.0, 0.8333, 0.3147], ["H", 0.0, 0.3333, 0.3147], ["Si", 0.9961, 0.5038, 0.9989], ["Si", 0.1709, 0.8358, 0.9986], ["Si", 0.9958, 0.9966, 0.9993], ["Si", 0.165, 0.334, 0.9989], ["Si", 0.3388, 0.6634, 0.9991], ["Si", 0.3362, 0.168, 0.9996], ["Si", 0.4998, 0.4969, 0.0018], ["Si", 0.6663, 0.8353, 0.0031], ["Si", 0.4983, 0.9984, 0.9999], ["Si", 0.6652, 0.3321, 0.0017], ["Si", 0.8308, 0.6673, 0.0011], ["Si", 0.8351, 0.1663, 0.9993], ["C", 0.1692, 0.6668, 0.0107], ["C", 0.3332, 0.0009, 0.0126], ["C", 0.1654, 0.1656, 0.011], ["C", 0.3321, 0.4966, 0.0129], ["C", 0.4978, 0.8327, 0.0132], ["C", 0.499, 0.3315, 0.014], ["C", 0.6653, 0.6662, 0.0137], ["C", 0.8348, 0.0017, 0.0137], ["C", 0.6671, 0.1646, 0.0122], ["C", 0.8319, 0.5013, 0.0131], ["C", 0.0016, 0.8326, 0.012], ["C", 0.9995, 0.3369, 0.0116], ["Si", 0.1672, 0.6666, 0.0498], ["Si", 0.3331, 0.0001, 0.0505], ["Si", 0.1664, 0.1665, 0.0499], ["Si", 0.3325, 0.4992, 0.0507], ["Si", 0.499, 0.8332, 0.0509], ["Si", 0.4994, 0.3326, 0.0513], ["Si", 0.6665, 0.6663, 0.0513], ["Si", 0.8341, 0.001, 0.0511], ["Si", 0.6668, 0.1659, 0.0504], ["Si", 0.8334, 0.5004, 0.0509], ["Si", 0.0008, 0.8335, 0.0504], ["Si", 0.0, 0.3343, 0.0501], ["C", 0.1667, 0.5, 0.0632], ["C", 0.3333, 0.8333, 0.0632], ["C", 0.1667, 1.0, 0.0632], ["C", 0.3333, 0.3333, 0.0632], ["C", 0.5, 0.6667, 0.0632], ["C", 0.5, 0.1667, 0.0632], ["C", 0.6667, 0.5, 0.0632], ["C", 0.8333, 0.8333, 0.0632], ["C", 0.6667, 1.0, 0.0632], ["C", 0.8333, 0.3333, 0.0632], ["C", 0.0, 0.6667, 0.0632], ["C", 0.0, 0.1667, 0.0632], ["Si", 0.1667, 0.5, 0.1014], ["Si", 0.3333, 0.8333, 0.1014], ["Si", 0.1667, 1.0, 0.1014], ["Si", 0.3333, 0.3333, 0.1014], ["Si", 0.5, 0.6667, 0.1014], ["Si", 0.5, 0.1667, 0.1014], ["Si", 0.6667, 0.5, 0.1014], ["Si", 0.8333, 0.8333, 0.1014], ["Si", 0.6667, 1.0, 0.1014], ["Si", 0.8333, 0.3333, 0.1014], ["Si", 0.0, 0.6667, 0.1014], ["Si", 0.0, 0.1667, 0.1014], ["C", 0.1667, 0.6667, 0.1141], ["C", 0.3333, 0.0, 0.1141], ["C", 0.1667, 0.1667, 0.1141], ["C", 0.3333, 0.5, 0.1141], ["C", 0.5, 0.8333, 0.1141], ["C", 0.5, 0.3333, 0.1141], ["C", 0.6667, 0.6667, 0.1141], ["C", 0.8333, 0.0, 0.1141], ["C", 0.6667, 0.1667, 0.1141], ["C", 0.8333, 0.5, 0.1141], ["C", 0.0, 0.8333, 0.1141], ["C", 0.0, 0.3333, 0.1141], ["Si", 0.1667, 0.6667, 0.1521], ["Si", 0.3333, 0.0, 0.1521], ["Si", 0.1667, 0.1667, 0.1521], ["Si", 0.3333, 0.5, 0.1521], ["Si", 0.5, 0.8333, 0.1521], ["Si", 0.5, 0.3333, 0.1521], ["Si", 0.6667, 0.6667, 0.1521], ["Si", 0.8333, 0.0, 0.1521], ["Si", 0.6667, 0.1667, 0.1521], ["Si", 0.8333, 0.5, 0.1521], ["Si", 0.0, 0.8333, 0.1521], ["Si", 0.0, 0.3333, 0.1521], ["C", 1.0, 0.5, 0.1646], ["C", 0.1667, 0.8333, 0.1646], ["C", 0.0, 0.0, 0.1646], ["C", 0.1667, 0.3333, 0.1646], ["C", 0.3333, 0.6667, 0.1646], ["C", 0.3333, 0.1667, 0.1646], ["C", 0.5, 0.5, 0.1646], ["C", 0.6667, 0.8333, 0.1646], ["C", 0.5, 1.0, 0.1646], ["C", 0.6667, 0.3333, 0.1646], ["C", 0.8333, 0.6667, 0.1646], ["C", 0.8333, 0.1667, 0.1646], ["Si", 1.0, 0.5, 0.2027], ["Si", 0.1667, 0.8333, 0.2027], ["Si", 0.0, 0.0, 0.2027], ["Si", 0.1667, 0.3333, 0.2027], ["Si", 0.3333, 0.6667, 0.2027], ["Si", 0.3333, 0.1667, 0.2027], ["Si", 0.5, 0.5, 0.2027], ["Si", 0.6667, 0.8333, 0.2027], ["Si", 0.5, 1.0, 0.2027], ["Si", 0.6667, 0.3333, 0.2027], ["Si", 0.8333, 0.6667, 0.2027], ["Si", 0.8333, 0.1667, 0.2027], ["C", 0.1667, 0.6667, 0.2154], ["C", 0.3333, 0.0, 0.2154], ["C", 0.1667, 0.1667, 0.2154], ["C", 0.3333, 0.5, 0.2154], ["C", 0.5, 0.8333, 0.2154], ["C", 0.5, 0.3333, 0.2154], ["C", 0.6667, 0.6667, 0.2154], ["C", 0.8333, 0.0, 0.2154], ["C", 0.6667, 0.1667, 0.2154], ["C", 0.8333, 0.5, 0.2154], ["C", 0.0, 0.8333, 0.2154], ["C", 0.0, 0.3333, 0.2154], ["H", 0.1667, 0.6667, 0.237], ["H", 0.3333, 0.0, 0.237], ["H", 0.1667, 0.1667, 0.237], ["H", 0.3333, 0.5, 0.237], ["H", 0.5, 0.8333, 0.237], ["H", 0.5, 0.3333, 0.237], ["H", 0.6667, 0.6667, 0.237], ["H", 0.8333, 0.0, 0.237], ["H", 0.6667, 0.1667, 0.237], ["H", 0.8333, 0.5, 0.237], ["H", 0.0, 0.8333, 0.237], ["H", 0.0, 0.3333, 0.237], ["O", 0.0062, 0.9601, 0.6396], ["Nd", 0.1833, 0.0655, 0.6746], ["Nb", 0.3005, 0.788, 0.6978], ["Nb", 0.9326, 0.2217, 0.6659], ["O", 0.9799, 0.0214, 0.7692], ["Nb", 0.1804, 0.1188, 0.7548], ["O", 0.358, 0.1767, 0.9665], ["O", 0.6105, 0.7057, 0.9255], ["O", 0.974, 0.1032, 0.683], ["O", 0.2502, 0.7946, 0.8068], ["O", 0.223, 0.5642, 0.7718], ["O", 0.9458, 0.6929, 0.6279], ["O", 0.745, 0.3687, 0.7874], ["O", 0.6844, 0.3579, 0.5853], ["O", 0.3214, 0.6728, 0.6726], ["O", 0.289, 0.5471, 0.915], ["O", 0.9705, 0.9617, 0.585], ["O", 0.3419, 0.1778, 0.5853], ["O", 0.4811, 0.9861, 0.9673], ["Nb", 0.3425, 0.9522, 0.9383], ["O", 0.1863, 0.8492, 0.6847], ["O", 0.7227, 0.4617, 0.9248], ["O", 0.0312, 0.617, 0.9107], ["O", 0.224, 0.768, 0.8659], ["Nb", 0.1999, 0.6395, 0.8957], ["O", 0.8329, 0.6576, 0.5841], ["Nb", 0.1319, 0.4754, 0.6133], ["Nb", 0.8957, 0.591, 0.9382], ["O", 0.6885, 0.4506, 0.6352], ["O", 0.4019, 0.6964, 0.8277], ["O", 0.9709, 0.9812, 0.9665], ["O", 0.348, 0.8142, 0.9172], ["Nb", 0.8952, 0.8295, 0.6156], ["O", 0.5003, 0.848, 0.6243], ["O", 0.9728, 0.5219, 0.9661], ["O", 0.9789, 0.3403, 0.9197], ["Nb", 0.7957, 0.8412, 0.9431], ["Nb", 0.4309, 0.5668, 0.9387], ["O", 0.6726, 0.8384, 0.9705], ["O", 0.809, 0.1549, 0.584], ["O", 0.7721, 0.2263, 0.6823], ["Nd", 0.4639, 0.2585, 0.624], ["O", 0.4867, 0.1472, 0.9236], ["Nb", 0.491, 0.866, 0.8036], ["Nb", 0.9337, 0.4323, 0.785], ["O", 0.5003, 0.4855, 0.9689], ["O", 0.3231, 0.3326, 0.6685], ["Nb", 0.8385, 0.0671, 0.7815], ["O", 0.4598, 0.1748, 0.6724], ["Nb", 0.0525, 0.9907, 0.904], ["O", 0.6573, 0.3345, 0.9693], ["O", 0.0346, 0.5196, 0.8195], ["O", 0.1575, 0.2912, 0.7503], ["Nb", 0.209, 0.6474, 0.8363], ["Nb", 0.5807, 0.1556, 0.6953], ["Nb", 0.3145, 0.8525, 0.6108], ["O", 0.305, 0.9812, 0.6322], ["Nd", 0.5364, 0.1632, 0.7711], ["O", 0.3252, 0.5126, 0.713], ["Nb", 0.6741, 0.0416, 0.6121], ["O", 0.9298, 0.2503, 0.7973], ["O", 0.3654, 0.6511, 0.9669], ["O", 0.3544, 0.542, 0.6309], ["O", 0.1087, 0.3442, 0.643], ["O", 0.1813, 0.8362, 0.5834], ["O", 0.008, 0.5069, 0.584], ["O", 0.6888, 0.9059, 0.8012], ["O", 0.5304, 0.0412, 0.8139], ["O", 0.185, 0.8455, 0.9654], ["O", 0.9337, 0.4122, 0.6292], ["Nb", 0.2023, 0.7683, 0.7686], ["O", 0.8181, 0.0793, 0.6376], ["O", 0.1304, 0.1844, 0.9159], ["O", 0.4861, 0.9529, 0.7034], ["O", 0.6916, 0.7334, 0.6282], ["O", 0.8517, 0.1675, 0.9668], ["O", 0.486, 0.9884, 0.5841], ["O", 0.1589, 0.3369, 0.9657], ["O", 0.4348, 0.4016, 0.9225], ["O", 0.9679, 0.4, 0.7476], ["O", 0.037, 0.9819, 0.8698], ["O", 0.1576, 0.3602, 0.5857], ["O", 0.8651, 0.0019, 0.9208], ["Nb", 0.1664, 0.4614, 0.7405], ["Nb", 0.835, 0.5008, 0.6124], ["O", 0.6559, 0.8438, 0.5842], ["O", 0.8241, 0.6758, 0.9675], ["O", 0.5073, 0.53, 0.5853], ["O", 0.2077, 0.6907, 0.7298], ["Nb", 0.5188, 0.3105, 0.9417], ["Nb", 0.2663, 0.4641, 0.6768], ["Nb", 0.5132, 0.6733, 0.6107], ["O", 0.2075, 0.9646, 0.9151], ["O", 0.2108, 0.1042, 0.7196], ["O", 0.7325, 0.0908, 0.7569], ["O", 0.58, 0.2402, 0.7262], ["Nb", 0.0041, 0.2212, 0.9388], ["O", 0.1995, 0.9332, 0.7605], ["O", 0.3491, 0.2138, 0.7736], ["O", 0.1744, 0.5159, 0.8667], ["O", 0.9123, 0.7787, 0.9222], ["O", 0.4321, 0.873, 0.7683], ["O", 0.0768, 0.3868, 0.6917], ["O", 0.3388, 0.667, 0.5847], ["O", 0.1917, 0.6663, 0.6258], ["O", 0.6161, 0.1533, 0.6271], ["O", 0.0085, 0.6375, 0.7742]]}, "structure_after_r2scan": {"lattice_angstrom": [[9.228, 5.328, 0.0], [-9.228, 5.328, 0.0], [0.0, 0.0, 49.677]], "sites_fractional": [["Si", 0.9988, 0.5004, 0.5504], ["Si", 0.1686, 0.833, 0.5507], ["Si", 0.9963, 0.9951, 0.5521], ["Si", 0.1632, 0.3363, 0.5527], ["Si", 0.3379, 0.6675, 0.5514], ["Si", 0.3333, 0.1689, 0.5536], ["Si", 0.5014, 0.5038, 0.5517], ["Si", 0.6664, 0.8379, 0.5512], ["Si", 0.4957, 0.9981, 0.5511], ["Si", 0.6666, 0.3361, 0.552], ["Si", 0.8324, 0.6654, 0.5508], ["Si", 0.8296, 0.1653, 0.5512], ["C", 0.1687, 0.6658, 0.539], ["C", 0.3322, 0.0021, 0.539], ["C", 0.164, 0.1673, 0.5411], ["C", 0.3325, 0.4989, 0.5393], ["C", 0.4997, 0.8346, 0.5382], ["C", 0.4999, 0.3359, 0.5398], ["C", 0.6674, 0.6701, 0.539], ["C", 0.8338, 0.0013, 0.5388], ["C", 0.6633, 0.1669, 0.5395], ["C", 0.8327, 0.5, 0.5384], ["C", 0.0008, 0.8319, 0.539], ["C", 0.997, 0.3325, 0.5391], ["Si", 0.1673, 0.6664, 0.5009], ["Si", 0.3332, 0.0006, 0.5011], ["Si", 0.1661, 0.1669, 0.5019], ["Si", 0.3331, 0.4994, 0.5012], ["Si", 0.4998, 0.8334, 0.5007], ["Si", 0.4999, 0.3337, 0.5015], ["Si", 0.6667, 0.6673, 0.501], ["Si", 0.8335, 0.0002, 0.501], ["Si", 0.6657, 0.1666, 0.5012], ["Si", 0.833, 0.4997, 0.5007], ["Si", 0.0003, 0.8331, 0.501], ["Si", 0.9994, 0.3327, 0.501], ["C", 0.1667, 0.5, 0.4884], ["C", 0.3333, 0.8333, 0.4884], ["C", 0.1667, 1.0, 0.4884], ["C", 0.3333, 0.3333, 0.4884], ["C", 0.5, 0.6667, 0.4884], ["C", 0.5, 0.1667, 0.4884], ["C", 0.6667, 0.5, 0.4884], ["C", 0.8333, 0.8333, 0.4884], ["C", 0.6667, 1.0, 0.4884], ["C", 0.8333, 0.3333, 0.4884], ["C", 0.0, 0.6667, 0.4884], ["C", 0.0, 0.1667, 0.4884], ["Si", 0.1667, 0.5, 0.4503], ["Si", 0.3333, 0.8333, 0.4503], ["Si", 0.1667, 1.0, 0.4503], ["Si", 0.3333, 0.3333, 0.4503], ["Si", 0.5, 0.6667, 0.4503], ["Si", 0.5, 0.1667, 0.4503], ["Si", 0.6667, 0.5, 0.4503], ["Si", 0.8333, 0.8333, 0.4503], ["Si", 0.6667, 1.0, 0.4503], ["Si", 0.8333, 0.3333, 0.4503], ["Si", 0.0, 0.6667, 0.4503], ["Si", 0.0, 0.1667, 0.4503], ["C", 0.1667, 0.6667, 0.4376], ["C", 0.3333, 0.0, 0.4376], ["C", 0.1667, 0.1667, 0.4376], ["C", 0.3333, 0.5, 0.4376], ["C", 0.5, 0.8333, 0.4376], ["C", 0.5, 0.3333, 0.4376], ["C", 0.6667, 0.6667, 0.4376], ["C", 0.8333, 0.0, 0.4376], ["C", 0.6667, 0.1667, 0.4376], ["C", 0.8333, 0.5, 0.4376], ["C", 0.0, 0.8333, 0.4376], ["C", 0.0, 0.3333, 0.4376], ["Si", 0.1667, 0.6667, 0.3996], ["Si", 0.3333, 0.0, 0.3996], ["Si", 0.1667, 0.1667, 0.3996], ["Si", 0.3333, 0.5, 0.3996], ["Si", 0.5, 0.8333, 0.3996], ["Si", 0.5, 0.3333, 0.3996], ["Si", 0.6667, 0.6667, 0.3996], ["Si", 0.8333, 0.0, 0.3996], ["Si", 0.6667, 0.1667, 0.3996], ["Si", 0.8333, 0.5, 0.3996], ["Si", 0.0, 0.8333, 0.3996], ["Si", 0.0, 0.3333, 0.3996], ["C", 1.0, 0.5, 0.387], ["C", 0.1667, 0.8333, 0.387], ["C", 0.0, 0.0, 0.387], ["C", 0.1667, 0.3333, 0.387], ["C", 0.3333, 0.6667, 0.387], ["C", 0.3333, 0.1667, 0.387], ["C", 0.5, 0.5, 0.387], ["C", 0.6667, 0.8333, 0.387], ["C", 0.5, 1.0, 0.387], ["C", 0.6667, 0.3333, 0.387], ["C", 0.8333, 0.6667, 0.387], ["C", 0.8333, 0.1667, 0.387], ["Si", 1.0, 0.5, 0.3489], ["Si", 0.1667, 0.8333, 0.3489], ["Si", 0.0, 0.0, 0.3489], ["Si", 0.1667, 0.3333, 0.3489], ["Si", 0.3333, 0.6667, 0.3489], ["Si", 0.3333, 0.1667, 0.3489], ["Si", 0.5, 0.5, 0.3489], ["Si", 0.6667, 0.8333, 0.3489], ["Si", 0.5, 1.0, 0.3489], ["Si", 0.6667, 0.3333, 0.3489], ["Si", 0.8333, 0.6667, 0.3489], ["Si", 0.8333, 0.1667, 0.3489], ["C", 0.1667, 0.6667, 0.3362], ["C", 0.3333, 0.0, 0.3362], ["C", 0.1667, 0.1667, 0.3362], ["C", 0.3333, 0.5, 0.3362], ["C", 0.5, 0.8333, 0.3362], ["C", 0.5, 0.3333, 0.3362], ["C", 0.6667, 0.6667, 0.3362], ["C", 0.8333, 0.0, 0.3362], ["C", 0.6667, 0.1667, 0.3362], ["C", 0.8333, 0.5, 0.3362], ["C", 0.0, 0.8333, 0.3362], ["C", 0.0, 0.3333, 0.3362], ["H", 0.1667, 0.6667, 0.3147], ["H", 0.3333, 0.0, 0.3147], ["H", 0.1667, 0.1667, 0.3147], ["H", 0.3333, 0.5, 0.3147], ["H", 0.5, 0.8333, 0.3147], ["H", 0.5, 0.3333, 0.3147], ["H", 0.6667, 0.6667, 0.3147], ["H", 0.8333, 0.0, 0.3147], ["H", 0.6667, 0.1667, 0.3147], ["H", 0.8333, 0.5, 0.3147], ["H", 0.0, 0.8333, 0.3147], ["H", 0.0, 0.3333, 0.3147], ["Si", 0.9962, 0.5045, 0.9986], ["Si", 0.17, 0.8356, 0.9986], ["Si", 0.9975, 0.9979, 0.9999], ["Si", 0.1661, 0.334, 0.9995], ["Si", 0.3401, 0.6627, 0.9987], ["Si", 0.3369, 0.1682, 0.9997], ["Si", 0.5014, 0.4971, 0.002], ["Si", 0.6669, 0.836, 0.003], ["Si", 0.4973, 0.9964, 0.9994], ["Si", 0.6654, 0.3312, 0.0016], ["Si", 0.8312, 0.6686, 0.0009], ["Si", 0.8365, 0.1678, 0.9988], ["C", 0.1701, 0.6668, 0.0102], ["C", 0.3333, 0.0005, 0.0124], ["C", 0.1666, 0.1661, 0.0112], ["C", 0.3331, 0.4965, 0.0129], ["C", 0.4982, 0.8321, 0.013], ["C", 0.5, 0.3315, 0.014], ["C", 0.666, 0.6672, 0.0137], ["C", 0.8355, 0.0029, 0.0135], ["C", 0.6673, 0.1635, 0.0118], ["C", 0.8318, 0.5016, 0.0128], ["C", 0.0019, 0.8331, 0.0121], ["C", 0.0002, 0.3377, 0.0115], ["Si", 0.1676, 0.6665, 0.0497], ["Si", 0.3331, 1.0, 0.0504], ["Si", 0.1667, 0.1664, 0.0501], ["Si", 0.3328, 0.4992, 0.0507], ["Si", 0.499, 0.833, 0.0508], ["Si", 0.4995, 0.3325, 0.0513], ["Si", 0.6666, 0.6664, 0.0513], ["Si", 0.834, 0.0012, 0.051], ["Si", 0.6667, 0.1653, 0.0503], ["Si", 0.8333, 0.5004, 0.0508], ["Si", 0.0008, 0.8335, 0.0504], ["Si", 0.9999, 0.3344, 0.0501], ["C", 0.1667, 0.5, 0.0632], ["C", 0.3333, 0.8333, 0.0632], ["C", 0.1667, 1.0, 0.0632], ["C", 0.3333, 0.3333, 0.0632], ["C", 0.5, 0.6667, 0.0632], ["C", 0.5, 0.1667, 0.0632], ["C", 0.6667, 0.5, 0.0632], ["C", 0.8333, 0.8333, 0.0632], ["C", 0.6667, 1.0, 0.0632], ["C", 0.8333, 0.3333, 0.0632], ["C", 0.0, 0.6667, 0.0632], ["C", 0.0, 0.1667, 0.0632], ["Si", 0.1667, 0.5, 0.1014], ["Si", 0.3333, 0.8333, 0.1014], ["Si", 0.1667, 1.0, 0.1014], ["Si", 0.3333, 0.3333, 0.1014], ["Si", 0.5, 0.6667, 0.1014], ["Si", 0.5, 0.1667, 0.1014], ["Si", 0.6667, 0.5, 0.1014], ["Si", 0.8333, 0.8333, 0.1014], ["Si", 0.6667, 1.0, 0.1014], ["Si", 0.8333, 0.3333, 0.1014], ["Si", 0.0, 0.6667, 0.1014], ["Si", 0.0, 0.1667, 0.1014], ["C", 0.1667, 0.6667, 0.1141], ["C", 0.3333, 0.0, 0.1141], ["C", 0.1667, 0.1667, 0.1141], ["C", 0.3333, 0.5, 0.1141], ["C", 0.5, 0.8333, 0.1141], ["C", 0.5, 0.3333, 0.1141], ["C", 0.6667, 0.6667, 0.1141], ["C", 0.8333, 0.0, 0.1141], ["C", 0.6667, 0.1667, 0.1141], ["C", 0.8333, 0.5, 0.1141], ["C", 0.0, 0.8333, 0.1141], ["C", 0.0, 0.3333, 0.1141], ["Si", 0.1667, 0.6667, 0.1521], ["Si", 0.3333, 0.0, 0.1521], ["Si", 0.1667, 0.1667, 0.1521], ["Si", 0.3333, 0.5, 0.1521], ["Si", 0.5, 0.8333, 0.1521], ["Si", 0.5, 0.3333, 0.1521], ["Si", 0.6667, 0.6667, 0.1521], ["Si", 0.8333, 0.0, 0.1521], ["Si", 0.6667, 0.1667, 0.1521], ["Si", 0.8333, 0.5, 0.1521], ["Si", 0.0, 0.8333, 0.1521], ["Si", 0.0, 0.3333, 0.1521], ["C", 1.0, 0.5, 0.1646], ["C", 0.1667, 0.8333, 0.1646], ["C", 0.0, 0.0, 0.1646], ["C", 0.1667, 0.3333, 0.1646], ["C", 0.3333, 0.6667, 0.1646], ["C", 0.3333, 0.1667, 0.1646], ["C", 0.5, 0.5, 0.1646], ["C", 0.6667, 0.8333, 0.1646], ["C", 0.5, 1.0, 0.1646], ["C", 0.6667, 0.3333, 0.1646], ["C", 0.8333, 0.6667, 0.1646], ["C", 0.8333, 0.1667, 0.1646], ["Si", 1.0, 0.5, 0.2027], ["Si", 0.1667, 0.8333, 0.2027], ["Si", 0.0, 0.0, 0.2027], ["Si", 0.1667, 0.3333, 0.2027], ["Si", 0.3333, 0.6667, 0.2027], ["Si", 0.3333, 0.1667, 0.2027], ["Si", 0.5, 0.5, 0.2027], ["Si", 0.6667, 0.8333, 0.2027], ["Si", 0.5, 1.0, 0.2027], ["Si", 0.6667, 0.3333, 0.2027], ["Si", 0.8333, 0.6667, 0.2027], ["Si", 0.8333, 0.1667, 0.2027], ["C", 0.1667, 0.6667, 0.2154], ["C", 0.3333, 0.0, 0.2154], ["C", 0.1667, 0.1667, 0.2154], ["C", 0.3333, 0.5, 0.2154], ["C", 0.5, 0.8333, 0.2154], ["C", 0.5, 0.3333, 0.2154], ["C", 0.6667, 0.6667, 0.2154], ["C", 0.8333, 0.0, 0.2154], ["C", 0.6667, 0.1667, 0.2154], ["C", 0.8333, 0.5, 0.2154], ["C", 0.0, 0.8333, 0.2154], ["C", 0.0, 0.3333, 0.2154], ["H", 0.1667, 0.6667, 0.237], ["H", 0.3333, 0.0, 0.237], ["H", 0.1667, 0.1667, 0.237], ["H", 0.3333, 0.5, 0.237], ["H", 0.5, 0.8333, 0.237], ["H", 0.5, 0.3333, 0.237], ["H", 0.6667, 0.6667, 0.237], ["H", 0.8333, 0.0, 0.237], ["H", 0.6667, 0.1667, 0.237], ["H", 0.8333, 0.5, 0.237], ["H", 0.0, 0.8333, 0.237], ["H", 0.0, 0.3333, 0.237], ["O", 0.0288, 0.9573, 0.6378], ["Nd", 0.1936, 0.0212, 0.6728], ["Nb", 0.2817, 0.7402, 0.6955], ["Nb", 0.9433, 0.1825, 0.6686], ["O", 0.9864, 0.9608, 0.7619], ["Nb", 0.1945, 0.0504, 0.7523], ["O", 0.358, 0.178, 0.9666], ["O", 0.622, 0.7087, 0.9257], ["O", 0.9843, 0.0576, 0.6832], ["O", 0.2554, 0.7122, 0.8054], ["O", 0.2671, 0.5175, 0.7657], ["O", 0.9472, 0.6846, 0.6269], ["O", 0.759, 0.288, 0.7862], ["O", 0.6771, 0.3518, 0.585], ["O", 0.2926, 0.6195, 0.6714], ["O", 0.3134, 0.5508, 0.9125], ["O", 0.9738, 0.9636, 0.5845], ["O", 0.3409, 0.1737, 0.5857], ["O", 0.4753, 0.9761, 0.9669], ["Nb", 0.3339, 0.9377, 0.938], ["O", 0.1592, 0.7922, 0.6825], ["O", 0.7259, 0.4621, 0.9257], ["O", 0.0215, 0.6152, 0.9091], ["O", 0.2215, 0.7043, 0.8648], ["Nb", 0.1718, 0.5817, 0.8964], ["O", 0.8309, 0.6563, 0.5838], ["Nb", 0.0949, 0.4496, 0.6132], ["Nb", 0.8994, 0.5962, 0.9378], ["O", 0.6712, 0.4494, 0.634], ["O", 0.407, 0.6269, 0.8296], ["O", 0.9757, 0.9868, 0.9669], ["O", 0.3142, 0.7875, 0.9187], ["Nb", 0.906, 0.8299, 0.6145], ["O", 0.5039, 0.8402, 0.6249], ["O", 0.9723, 0.5226, 0.9657], ["O", 0.0239, 0.3779, 0.9194], ["Nb", 0.8049, 0.8521, 0.9438], ["Nb", 0.4456, 0.5689, 0.9389], ["O", 0.6751, 0.8433, 0.9703], ["O", 0.8136, 0.1549, 0.5842], ["O", 0.778, 0.1751, 0.6843], ["Nd", 0.4649, 0.2346, 0.6242], ["O", 0.4876, 0.1382, 0.9238], ["Nb", 0.489, 0.7884, 0.8022], ["Nb", 0.9474, 0.3467, 0.7838], ["O", 0.5072, 0.4871, 0.9691], ["O", 0.3102, 0.2742, 0.6598], ["Nb", 0.8365, 0.9849, 0.7768], ["O", 0.4702, 0.1531, 0.6731], ["Nb", 0.0558, 0.9939, 0.904], ["O", 0.6565, 0.3267, 0.9692], ["O", 0.0551, 0.4357, 0.817], ["O", 0.2027, 0.2397, 0.746], ["Nb", 0.2146, 0.5746, 0.8369], ["Nb", 0.5806, 0.1111, 0.6948], ["Nb", 0.3204, 0.8377, 0.6098], ["O", 0.3106, 0.9626, 0.6329], ["Nd", 0.5498, 0.0911, 0.7709], ["O", 0.3567, 0.4653, 0.7071], ["Nb", 0.6849, 0.0315, 0.612], ["O", 0.9315, 0.1583, 0.7957], ["O", 0.3696, 0.6479, 0.9664], ["O", 0.4029, 0.5337, 0.6364], ["O", 0.1014, 0.3339, 0.6431], ["O", 0.1843, 0.829, 0.5838], ["O", 0.9944, 0.4997, 0.5837], ["O", 0.6806, 0.8188, 0.7946], ["O", 0.5437, 0.9642, 0.8138], ["O", 0.1772, 0.8434, 0.9652], ["O", 0.9097, 0.3967, 0.6284], ["Nb", 0.2062, 0.6956, 0.7662], ["O", 0.8322, 0.066, 0.6367], ["O", 0.1346, 0.1897, 0.9171], ["O", 0.4704, 0.9062, 0.6995], ["O", 0.7064, 0.7425, 0.6268], ["O", 0.859, 0.1761, 0.966], ["O", 0.4858, 0.983, 0.5845], ["O", 0.1619, 0.3354, 0.966], ["O", 0.4406, 0.3993, 0.9228], ["O", 0.9982, 0.3253, 0.7475], ["O", 0.0407, 0.9873, 0.8699], ["O", 0.1529, 0.3606, 0.5857], ["O", 0.8703, 0.013, 0.9213], ["Nb", 0.1976, 0.4021, 0.7361], ["Nb", 0.8196, 0.4962, 0.6119], ["O", 0.6617, 0.8487, 0.5842], ["O", 0.8264, 0.6819, 0.9674], ["O", 0.5096, 0.5278, 0.5849], ["O", 0.2063, 0.6302, 0.7273], ["Nb", 0.5191, 0.3008, 0.9417], ["Nb", 0.284, 0.4248, 0.672], ["Nb", 0.519, 0.6657, 0.611], ["O", 0.2128, 0.9731, 0.9143], ["O", 0.2392, 0.0367, 0.7181], ["O", 0.7353, 0.0242, 0.7535], ["O", 0.584, 0.1809, 0.7275], ["Nb", 0.015, 0.2333, 0.9388], ["O", 0.1822, 0.8485, 0.7592], ["O", 0.3541, 0.1243, 0.7736], ["O", 0.1459, 0.4482, 0.8686], ["O", 0.9181, 0.7887, 0.922], ["O", 0.4367, 0.8223, 0.7672], ["O", 0.1001, 0.3404, 0.6929], ["O", 0.3567, 0.6738, 0.5846], ["O", 0.1952, 0.6425, 0.6242], ["O", 0.624, 0.1409, 0.6275], ["O", 0.0198, 0.5524, 0.7736]]}, "definitions": "The barrier for holes is the channel's valence edge less the insulator's, and that for electrons is the insulator's conduction edge less the channel's. By our own rule, the glass's valence edge passes over one filled level for every 20 anions, which in oxides usually puts it 0.2 to 0.7 eV under the highest, and with nitrogen can put it further. Its conduction edge passes over up to as many empty levels that are spread over fewer than ten atoms.", "run_times": ["r²SCAN and HSE06 on the channel's crystal in our DFT code (8 atoms): 8 s on 16 vCPUs (Intel Xeon).", "melt, quench and vibrations of the glass with PET-MAD, 6 runs (102 atoms): 1,834 to 2,018 s each on 4 vCPUs (AMD EPYC).", "r²SCAN relaxation of the glass in our DFT code, 6 runs (102 atoms): 202 to 1,557 s each on 16 vCPUs (AMD EPYC, Intel Xeon).", "levels of the glass in our DFT code, once with HSE06 and twice with dielectric-dependent PBE0, 6 runs (102 atoms): 469 to 1,595 s each on 16 vCPUs (AMD EPYC, Intel Xeon).", "melt and quench of the insulator on the channel with PET-MAD, 10 runs (275 atoms): 1,355 to 1,868 s each on 16 vCPUs (AMD EPYC).", "r²SCAN relaxation of the stack in our DFT code, 10 runs (371 atoms): 282 to 1,020 s each on 16 vCPUs (AMD EPYC, Intel Xeon)."]}